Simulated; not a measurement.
{"formula": "Hf3ZnN", "space_group": "C2/m", "property": "orbital make-up of the electronic states", "method": {"name": "r²SCAN, with Löwdin's projections of the states", "program": "our DFT code", "known_error": "In our tests on 61 crystals, our DFT code and VASP agreed within 0.05 eV on a centre and 1 point on a share nine times in ten, but another choice of orbitals often changes a share by 10 to 60% of itself, and typically moves a centre by 0.1 eV, or by 0.3 for an early metal's d and 0.7 for a metal's p."}, "notes": ["Our DFT code projects the states on free atoms' orbitals, made orthogonal by Löwdin's method, and our own script averages over energy, so counts and shares are approximate.", "A shell's centre is the mean energy of the middle 80% of its filled states, over all its element's atoms, and its marks are the means around their 10% and 90% points. Its count includes its share of the bonds, so a formally empty shell has one too.", "What a shell has below the lowest energy that is counted, as in the 2s bands of N, O and F, is left out, so its count can be short.", "In our tests against measurement (in arXiv:1505.05245 and arXiv:2007.11150), r²SCAN put the d states of Zn and Cd 1.6 to 3.2 eV too high.", "Energies are from the Fermi level, and states are counted down to −12 eV, or −17 for Zn 3d. A shell may have gaps between its marks, so its centre is a mean and needn't be a level. Weight in a distant band can pull a mark far out, and the centre too.", "Densities of states are of both spins, and are converged to about 5%, except beside narrow peaks and in dips. Those at the Fermi level are averaged over about 0.1 eV, so beside a steep edge they take in its tail.", "The rest of the states lies in shells that aren't named, such as most elements' outer s, or in no orbital, as between the atoms. Most metals' empty p shells aren't projected on, so their neighbours' counts and shares take in part of that weight.", "These states are calculated without spin–orbit coupling, which would split Hf 5d."], "values": {"filled_shells": {"Hf 5d": {"electrons_per_atom": 3.0, "centre_eV": -2.39, "lower_mark_eV": -6.1, "upper_mark_eV": -0.6}, "Zn 3d": {"electrons_per_atom": 9.9, "centre_eV": -7.45, "lower_mark_eV": -7.7, "upper_mark_eV": -7.2}, "N 2p": {"electrons_per_atom": 4.1, "centre_eV": -5.57, "lower_mark_eV": -6.8, "upper_mark_eV": -3.6}}, "states_at_the_fermi_level_per_eV_per_atom": 0.3, "mean_states_per_eV_per_atom_in_ranges_from_the_fermi_level": {"−1.5 to 0 eV": 0.58, "−0.3 to 0 eV": 0.23, "0 to 0.3 eV": 0.5, "0 to 1.5 eV": 0.53}, "shares_at_the_fermi_level_percent": {"Hf 5d": 85, "N 2p": 5, "Zn 3d": 1, "the rest": 10}, "states_at_the_fermi_level_per_eV_per_atom_of_its_element": {"Hf 5d": 0.42, "Zn 3d": 0.012, "N 2p": 0.068}}, "structure": {"cell": {"a": 10.244, "b": 4.526, "c": 7.696, "beta": 112.63}, "sites": [["Hf", "4i", 0.11, 0, 0.2057], ["Hf", "4i", 0.1495, 0, 0.6534], ["Hf", "4i", 0.3571, 0, 0.0688], ["Zn", "4i", 0.4047, 0, 0.5688], ["N", "4i", 0.1206, 0, 0.923]], "relaxed_in": "r²SCAN", "starting_structure": "a calculated one from the Alexandria database"}, "ground_state": {"method": "r²SCAN", "program": "our DFT code", "energy_above_hull_meV_per_atom": 75, "magnetic_order": "none"}, "notes_on_the_results": {"notes": ["Within 1.5 eV of the Fermi level the density of states, per eV and atom and averaged over about 0.1 eV, is highest (0.92) at −1.25 eV. It stays above half of that from −2.33 to −0.48 eV, which reaches beyond those 1.5 eV. Within 1.5 eV of the Fermi level it is lowest (0.20) at −0.10 eV.", "The remaining notes are on the crystal's structure and ground state.", "The crystal lies 75 meV per atom above another structure of this formula, one from the Materials Project in space group Cmcm."]}, "run_times": {"this_property": ["Our DFT code, r²SCAN single point with density of states (10 atoms, 405 k-points, 2,560-point k-mesh for the density of states): 64 s on 16 vCPUs (AMD EPYC)."]}}